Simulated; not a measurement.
{"formula": "C14H10Cl3NO4", "space_group": "C2", "property": "orbital make-up of the electronic states", "method": {"name": "r²SCAN+rVV10, with Löwdin's projections of the states", "program": "our DFT code", "known_error": "In our tests on 61 crystals, our DFT code and VASP agreed within 0.05 eV on a centre and 1 point on a share nine times in ten, but another choice of orbitals often changes a share by 10 to 60% of itself, and typically moves a centre by 0.1 eV, or by 0.3 for an early metal's d and 0.7 for a metal's p."}, "notes": ["Our DFT code projects the states on free atoms' orbitals, made orthogonal by Löwdin's method, and our own script averages over energy, so counts and shares are approximate.", "A shell's centre is the mean energy of the middle 80% of its filled states, over all its element's atoms, and its marks are the means around their 10% and 90% points. Its count includes its share of the bonds, so a formally empty shell has one too.", "Energies are from the valence-band top, and states are counted down to −12 eV. A shell may have gaps between its marks, so its centre is a mean and needn't be a level. Weight in a distant band can pull a mark far out, and the centre too.", "The shares of the highest filled and the lowest empty state are means over any states that are degenerate with them. Those within 0.3 eV can differ, since a flatter band nearby can outweigh that state.", "The rest of the states lies in shells that aren't named, such as most elements' outer s, or in no orbital, as between the atoms.", "The remaining notes are on the crystal's structure and ground state.", "In a crystal of molecules, the gap in r²SCAN+rVV10 was typically 35 to 45% narrower than by G₀W₀ in our tests."], "caution": "Some of these results are doubtful; see the notes after them.", "structure": {"cell": {"a": 12.611, "b": 7.531, "c": 15.915, "beta": 108.94}, "sites": [["C", "4c", 0.0111, 0, 0.2297], ["C", "4c", 0.013, 0.6397, 0.7459], ["C", "4c", 0.0451, 0.745, 0.3261], ["C", "4c", 0.0476, 0.8942, 0.8419], ["C", "4c", 0.0583, 0.9269, 0.3137], ["C", "4c", 0.0589, 0.712, 0.8299], ["C", "4c", 0.0969, 0.6555, 0.413], ["C", "4c", 0.1206, 0.0491, 0.3886], ["C", "4c", 0.183, 0.1925, 0.6696], ["C", "4c", 0.1923, 0.0128, 0.6545], ["C", "4c", 0.2082, 0.4755, 0.1903], ["C", "4c", 0.2179, 0.6554, 0.1746], ["C", "4c", 0.2273, 0.2647, 0.7541], ["C", "4c", 0.2473, 0.9031, 0.7253], ["H", "4c", 0.0197, 0.1404, 0.2184], ["H", "4c", 0.0192, 0.4982, 0.7364], ["H", "4c", 0.056, 0.3635, 0.5962], ["H", "4c", 0.1128, 0.2391, 0.5347], ["H", "4c", 0.157, 0.9595, 0.588], ["H", "4c", 0.1844, 0.412, 0.5935], ["H", "4c", 0.1827, 0.7093, 0.1082], ["H", "4c", 0.2185, 0.678, 0.5277], ["H", "4c", 0.2212, 0.4061, 0.7646], ["H", "4c", 0.244, 0.263, 0.2857], ["O", "4c", 0.069, 0.5065, 0.4292], ["O", "4c", 0.0703, 0.1092, 0.4374], ["O", "4c", 0.1766, 0.7487, 0.4689], ["O", "4c", 0.2213, 0.0855, 0.3931], ["N", "4c", 0.1303, 0.3081, 0.5945], ["Cl", "4c", 0.1052, 0.9907, 0.9445], ["Cl", "4c", 0.1248, 0.5749, 0.9177], ["Cl", "4c", 0.1383, 0.3355, 0.1033]], "relaxed_in": "r²SCAN+rVV10", "starting_structure": "a measured one from the Crystallography Open Database"}, "values": {"filled_shells": {"C 2p": {"electrons_per_atom": 2.6, "centre_eV": -5.01, "lower_mark_eV": -9.6, "upper_mark_eV": -0.9}, "H 1s": {"electrons_per_atom": 0.6, "centre_eV": -6.47, "lower_mark_eV": -10.1, "upper_mark_eV": -3.4}, "O 2p": {"electrons_per_atom": 4.7, "centre_eV": -3.55, "lower_mark_eV": -7.9, "upper_mark_eV": -0.9}, "N 2p": {"electrons_per_atom": 3.9, "centre_eV": -7.46, "lower_mark_eV": -9.3, "upper_mark_eV": -4.3}, "Cl 3p": {"electrons_per_atom": 5.0, "centre_eV": -3.07, "lower_mark_eV": -6.5, "upper_mark_eV": -1.1}}, "shares_within_0.3_eV_of_the_valence_band_top_percent": {"C 2p": 57, "Cl 3p": 25, "O 2p": 16, "N 2p": 1, "the rest": 1}, "shares_within_0.3_eV_of_the_conduction_band_bottom_percent": {"C 2p": 76, "O 2p": 15, "Cl 3p": 3, "the rest": 5}, "shares_of_the_highest_filled_state_percent": {"C 2p": 59, "Cl 3p": 30, "O 2p": 9, "N 2p": 1, "the rest": 1}, "shares_of_the_lowest_empty_state_percent": {"C 2p": 76, "O 2p": 15, "Cl 3p": 3, "the rest": 5}}, "ground_state": {"method": "r²SCAN+rVV10", "program": "our DFT code", "energy_above_hull_meV_per_atom": 233, "magnetic_order": "none"}, "notes_on_the_results": {"notes": ["What a shell has below the lowest energy that is counted, as in the 2s bands of N, O and F, is left out, so its count can be short. That limit may run through a band here, so the marks and centres of H 1s may depend on it."]}, "run_times": {"this_property": ["Our DFT code, r²SCAN+rVV10 single point with density of states (64 atoms, 4×4×4 k-mesh, 9×9×9 k-mesh for the density of states): 11 min on 16 vCPUs (AMD EPYC)."]}}